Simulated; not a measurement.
{"formula": "AgMnS2", "space_group": "P6_3/mmc", "property": "magnetic ground state among collinear orders", "method": {"name": "r²SCAN", "program": "dft", "known_error": "On metals of V to Ni other than oxides and halides in our tests, it told rightly whether a magnet has a net moment or is an antiferromagnet in 82 of 96, made strong magnets' net moments 14% too large on average, and gave moments to 13 of 22 that have no magnetic order. Its competing phases and elements may have used any of our builds. Put on one zero, their energies agreed within 0.13 meV per atom in nine of ten, but about one magnetic run in fifty ended in another state."}, "notes": ["The moments are spins alone, and a site's is that within a sphere whose radius is about 0.4 of its atom's shortest bond.", "Plain r²SCAN's moments in the antiferromagnetic metals that we tested were about right where the measured ones are large, but 1 to 2 μB too high where those are about 2 μB or less. Plain r²SCAN also gives moments, small or large, to many metals that have no magnetic order.", "Without a U, r²SCAN can turn an insulating sulfide or selenide with moments into a metal, as r²SCAN did GaV₄S₈ in our tests, though most such metals had no gap in HSE06 either."], "caution": "Some of these results are doubtful; see the notes after them.", "values": {"magnetic_order": "antiferromagnetic", "kind_of_order_is_decided_in_this_method": false, "net_moment_μB_per_formula_unit": 0.0, "site_moments_μB": {"Mn": [3.77, -3.77], "S": [0.07, -0.07]}, "list_of_orders": [{"order": "the ground state's order (spins opposed in none of the Mn–Mn pairs at 3.56 Å and all at 7.34 Å)", "energy_meV_per_magnetic_atom": -4.8}, {"order": "spins opposed in none of the Mn–Mn pairs at 3.56 Å and half at 7.34 Å", "energy_meV_per_magnetic_atom": -2.9}, {"order": "parallel spins", "energy_meV_per_magnetic_atom": 0}, {"order": "spins opposed in 2/3 of the Mn–Mn pairs at 3.56 Å and none at 7.34 Å", "energy_meV_per_magnetic_atom": 26}]}, "structure": {"cell": {"a": 3.55, "c": 14.707}, "sites": [["Ag", "2c", "1/3", "2/3", 0.25], ["Mn", "2a", 0, 0, 0], ["S", "4f", "1/3", "2/3", 0.0895]], "relaxed_in": "r²SCAN", "starting_structure": "a calculated one from the Alexandria database"}, "ground_state": {"method": "r²SCAN", "program": "dft", "energy_above_hull_meV_per_atom": 32}, "notes_on_the_results": {"notes": ["By their coarse meshes of k-points, the list's energies can be several meV off.", "The magnetic order is undecided, since the lowest states are too close to rank with confidence. One of them has a net moment of 4.0 μB per formula unit, and the values are for another. Spins are parallel out to 7.10 Å, and opposed in all of the Mn–Mn pairs at 7.35 Å and in all at 8.17 Å. The spins form alternating (001) layers, 7.4 Å apart.", "This is the lowest state found from eight collinear starts. The list's distances and energies, per Mn, are from rougher runs with fewer k-points, on the structure relaxed from parallel spins. With the two compared states relaxed and with the full k-points, this state lies 2.6 meV per Mn below parallel spins. The list leaves out further states, from +30 up.", "The Mn ions lie on a symmetry axis and, by a rough count from the net moment, may have their d level partly filled, and no run started from a Jahn–Teller distortion that alternates from ion to ion. So r²SCAN could have missed a gap that needs such a distortion, or an order of the orbitals or charges."]}}